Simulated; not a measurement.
{"formula": "Y3Al5O12", "space_group": "Ia-3d", "property": "a dopant's or impurity's charge states, levels and formation energy", "of": {"defect": "Ba on Al's site", "site": ["Al", "24d", 0.375, 0, 0.25]}, "series": ["Guests on Al's site in Y3Al5O12 (Ia-3d)", "Ba on Al's site in different crystals"], "results": {"r²SCAN": {"method": {"name": "r²SCAN supercell at one k-point, searched from several starting structures in PBEsol, corrected for its size, and set against HSE06's band edges, with the energies of the states that are stable or nearly so from a larger supercell of 160 atoms", "program": "VASP 6.6.1 for the supercells and the alignment of the band edges, and our DFT code for the host's permittivities, gap in HSE06 and competing phases, with our own scripts for the search, the relaxations and the size correction", "known_error": "As it's run here, 23 levels of single acceptors were 0.20 eV from measured ones on average, or 48% of their mean depth, and mostly too deep. It gave no value for 1 more, which may be the harder ones. The tests of the method as it's run here weren't blind: the calculation, and our rules for which values count, were refined after results on those cases had been seen, though nothing was fitted to them. With earlier builds and no larger supercell, a blind test missed our pass mark on 15 acceptors, whose depths were 0.20 eV from measured ones on average (75% of the mean depth), and mostly too large. Localised holes have come out as much as 0.8 eV too deep, which for Zn in Ga₂O₃ was 108% of the measured depth. Formation energies were checked only for 8 interstitial 3d metals in Si, and were 0.43 eV (16%) from measured ones on average, and mostly too low.", "formation_energies": "They are VASP's, all lowered by 0.07 eV, which is our DFT code's difference from it on single points at a charge of −1, each with its own elements. That is because VASP's PAW files here are lighter."}, "values": {"host_band_gap_in_HSE06_eV": 6.25, "stable_charges": null, "transition_levels": [{"charges": "+3/+2", "above_valence_band_eV": null, "below_conduction_band_eV": null}, {"charges": "+2/+1", "above_valence_band_eV": null, "below_conduction_band_eV": null}, {"charges": "+1/0", "above_valence_band_eV": null, "below_conduction_band_eV": null}, {"charges": "0/-1", "rests_on": "the carrier's orbital in the distorted cell without it, which avoids self-interaction", "above_valence_band_eV": 2.2, "below_conduction_band_eV": 4.06, "kind": "hole localised at the defect"}], "formation_energy_with_fermi_level_at_valence_band_top_eV": {"+3": 3.37, "+2": null, "+1": 4.02, "0": 5.77, "-1": 7.96}, "formation_energy_with_fermi_level_in_mid_gap_eV": 4.83, "growth_for_these_energies": {"favours_the_defect": "most", "chemical_potentials_from_elements_at_0_K_eV": {"Ba": -5.18, "Al": -6.85}, "in_equilibrium_with": ["O₂ gas at 1000 K and 1 bar", "solid BaAl₂O₄ from the Materials Project", "solid YAlO₃ from the Materials Project"]}, "unpaired_electrons": {"+3": 0, "+1": 0, "0": 1, "-1": 0}, "capture_of_a_carrier": {"charge_before": 0, "captures": "electron", "zero_phonon_line_eV": 4.06, "relaxation_energy_eV": 1.48, "mean_phonon_energy_meV": 68, "huang_rhys_factor": 21.6, "classical_barrier_to_nonradiative_capture_eV": 1.12, "emission_peak_if_radiative_eV": 2.58, "emission_width_at_300_K_eV": 0.8}}, "bader_charges": {"method": "Bader's partition of r²SCAN's density in our DFT code, on VASP's structures and spins, in units of e. They are usually much smaller than formal charges.", "by_the_cell's_charge": {"+3": {"guest": 1.53, "atom_that_it_replaces": 2.57, "nearest_neighbours": [{"element": "O", "count": 5, "mean_charge": -1.26, "in_the_perfect_crystal": -1.64}]}, "+1": {"guest": 1.48, "atom_that_it_replaces": 2.57, "nearest_neighbours": [{"element": "O", "count": 5, "mean_charge": -1.38, "in_the_perfect_crystal": -1.64}]}, "−1": {"guest": 1.44, "atom_that_it_replaces": 2.57, "nearest_neighbours": [{"element": "O", "count": 4, "mean_charge": -1.5, "in_the_perfect_crystal": -1.64}]}}}, "second_code": {"method": "Our DFT code repeated the stable states in r²SCAN as single points on VASP's structures and spins, with its own PAW files and its own energies of the elements. It then searched each for a lower electronic state, with the spin free and the atoms held. The structures, the band edges, any change in a larger supercell and any hydrogen-like estimate are taken from the first calculation, so those aren't checked. For a localised carrier only the closed shell at its structure was repeated, since its energy is taken from that.", "levels_above_valence_band": {"(0/−1)": {"VASP_eV": 2.2, "dft_eV": 2.17, "difference_as_percent_of_the_gap": -0.5}}, "formation_energy_from_the_elements_in_mid_gap": {"VASP_eV": 6.58, "dft_eV": 6.5, "difference_as_percent": -1.1}, "search_by_charge": {"+3": "It found no state more than 0.05 eV lower.", "+1": "It found no state more than 0.05 eV lower.", "−1": "It found no state more than 0.05 eV lower."}}}, "HSE06": {"method": {"name": "HSE06 supercell at one k-point, with the atoms relaxed from where r²SCAN left them after a search in PBEsol, and corrected for its size, with r²SCAN's changes of energy in a larger supercell of 160 atoms", "program": "Our DFT code, after the semilocal runs in VASP 6.6.1, with our own scripts for the search, the relaxations and the size correction", "known_error": "As it's run here, 22 levels of single acceptors were 0.12 eV from measured ones on average, or 29% of their mean depth. It gave no value for 2 more, which may be the harder ones. The tests of the method as it's run here weren't blind: the calculation, and our rules for which values count, were refined after results on those cases had been seen, though nothing was fitted to them. It usually binds a localised hole less deeply than the study in r²SCAN does."}, "values": {"host_band_gap_eV": 6.28, "stable_charges": null, "transition_levels": [{"charges": "+1/-1", "above_valence_band_eV": 2.01, "below_conduction_band_eV": 4.28}]}}, "DD-RSH-CAM": {"method": {"name": "DD-RSH-CAM supercell at one k-point, with the atoms relaxed from where r²SCAN left them after a search in PBEsol, and corrected for its size, with r²SCAN's changes of energy in a larger supercell of 160 atoms", "program": "Our DFT code, after the semilocal runs in VASP 6.6.1, with our own scripts for the search, the relaxations and the size correction", "known_error": "As it's run here, 20 levels of single acceptors were 0.53 eV from measured ones on average, or 122% of their mean depth, and mostly too deep. We count that as a miss. It gave no value for 4 more, which may be the harder ones. The tests of the method as it's run here weren't blind: the calculation, and our rules for which values count, were refined after results on those cases had been seen, though nothing was fitted to them. Localised holes have come out over 1 eV too deep, which for Li in MgO is over 150% of the measured depth."}, "values": {"host_band_gap_eV": 8.08, "stable_charges": null, "transition_levels": [{"charges": "+1/-1", "above_valence_band_eV": 3.2, "below_conduction_band_eV": 4.88}]}}}, "formation_energy_from_the_elements_in_mid_gap": {"about": "The guest comes from its element at 0 K, and any atom that it replaces returns to its own, so no compound limits their chemical potentials. The Fermi level is in the middle of HSE06's gap, and each method has its own lowest charge there. The elements have r²SCAN's structures and magnetic orders in each method, but for weak moments and moves worth under 0.05 eV, and any change that r²SCAN found in a larger supercell is added in each. Unless it's noted otherwise, the r²SCAN and rev-vdW-DF2 values are VASP's, shifted by our DFT code's difference from it on single points in r²SCAN. The HSE06 value comes from the same code and supercells as its levels, with no dispersion forces. The rev-vdW-DF2 value comes from single points in VASP on r²SCAN's structures and spins, at each charge within 0.5 eV of the lowest in r²SCAN. HSE06's and rev-vdW-DF2's formation energies haven't been checked against measurements.", "r²SCAN": {"program": "VASP, shifted towards our DFT code", "charge": -1, "energy_eV": 6.5}, "HSE06": {"program": "our DFT code", "charge": -1, "energy_eV": 6.43, "by_charge_with_fermi_level_at_valence_band_top_eV": {"+1": 5.56, "−1": 9.58}}, "rev-vdW-DF2": {"program": "VASP, shifted towards our DFT code", "charge": -1, "energy_eV": 6.21}, "agreement": {"on_the_sign": "they agree", "spread_eV": 0.29, "spread_as_percent_of_the_mean_size": 5}}, "explaining_quantities": {"about": "These are for the first supercell, and the charges that came out stable, except those whose energy is only an estimate. Each functional relaxes from the last one's structure, and stops once it's predicted to gain under 8 meV more (16 in r²SCAN, after its first step), so distances may be a few hundredths of an Å off its own minimum, or still the last one's. One k-point can split bonds that should be equal, by as much as 6% for a soft centre in a narrow gap, and so a splitting of that size doesn't show a real distortion. A guest's move off its site may be false too. Orbitals are Kohn–Sham ones at the supercell's one k-point, which misses the band edges, and count from that functional's own valence-band top with no correction for the cell's charge, so they aren't transition levels. The nearest atoms needn't all be bonded.", "host_band_edges_on_r²SCAN's_structure_with_the_mean_potentials_aligned": {"r²SCAN": {"valence_band_top_eV": 0.0, "conduction_band_bottom_eV": 5.12}, "HSE06": {"valence_band_top_eV": -0.83, "conduction_band_bottom_eV": 5.42}}, "host_static_permittivity_in_r²SCAN_principal_values": [11.2, 11.2, 11.2], "r²SCAN": {"moments_and_shares": "within VASP's atomic spheres", "nearest_atoms_of_the_replaced_atom_Å": {"O": [1.77, 1.77, 1.77, 1.77]}, "by_charge": {"+3": {"is_settled": false, "nearest_atoms_Å": {"O": [2.33, 2.38, 2.58, 2.63, 2.79]}, "guest_off_its_site_Å": 0.58, "largest_move_of_a_host_atom_Å": 1.22, "the_cell's_moment_μB": 0, "highest_filled_orbital": {"eV": 0.3, "percent_on_the_guest": 5}, "lowest_empty_orbital": {"eV": 3.19, "percent_on_the_guest": 5}}, "+1": {"is_settled": false, "nearest_atoms_Å": {"O": [2.33, 2.36, 2.42, 2.44, 2.79, 2.87, 2.91]}, "guest_off_its_site_Å": 0.71, "largest_move_of_a_host_atom_Å": 1.82, "the_cell's_moment_μB": 0, "highest_filled_orbital": {"eV": 0.49, "percent_on_the_guest": 6}, "lowest_empty_orbital": {"eV": 4.89, "percent_on_the_guest": 6}}, "0": {"is_settled": false, "nearest_atoms_Å": {"O": [2.28, 2.29, 2.3, 2.33]}, "guest_off_its_site_Å": 0.32, "largest_move_of_a_host_atom_Å": 0.82, "percent_of_the_trapped_carrier_on_the_guest": 8}, "-1": {"is_settled": false, "nearest_atoms_Å": {"O": [2.3, 2.3, 2.3, 2.3]}, "guest_off_its_site_Å": 0.02, "largest_move_of_a_host_atom_Å": 0.59, "the_cell's_moment_μB": 0, "highest_filled_orbital": {"eV": 1.14, "percent_on_the_guest": 12}, "lowest_empty_orbital": {"eV": 5.55, "percent_on_the_guest": 1}}}}, "HSE06": {"moments_and_shares": "Hirshfeld's and Voronoi's, in our DFT code", "nearest_atoms_of_the_replaced_atom_Å": {"O": [1.77, 1.77, 1.77, 1.77]}, "by_charge": {"+3": {"is_settled": false, "nearest_atoms_Å": {"O": [2.34, 2.39, 2.58, 2.65, 2.78]}, "guest_off_its_site_Å": 0.61, "largest_move_of_a_host_atom_Å": 1.25, "the_cell's_moment_μB": 0, "highest_filled_orbital": {"eV": 0.32, "percent_on_the_guest": 5}, "lowest_empty_orbital": {"eV": 5.34, "percent_on_the_guest": 13}}, "+1": {"is_settled": false, "nearest_atoms_Å": {"O": [2.34, 2.44, 2.47, 2.78, 2.89, 2.89]}, "guest_off_its_site_Å": 0.69, "largest_move_of_a_host_atom_Å": 1.81, "the_cell's_moment_μB": 0, "highest_filled_orbital": {"eV": 0.44, "percent_on_the_guest": 6}, "lowest_empty_orbital": {"eV": 6.64, "percent_on_the_guest": 2}}, "-1": {"is_settled": false, "nearest_atoms_Å": {"O": [2.28, 2.28, 2.29, 2.29]}, "guest_off_its_site_Å": 0.02, "largest_move_of_a_host_atom_Å": 0.57, "the_cell's_moment_μB": 0, "highest_filled_orbital": {"eV": 1.18, "percent_on_the_guest": 13}, "lowest_empty_orbital": {"eV": 6.7, "percent_on_the_guest": 2}}}}, "DD-RSH-CAM": {"moments_and_shares": "Hirshfeld's and Voronoi's, in our DFT code", "nearest_atoms_of_the_replaced_atom_Å": {"O": [1.76, 1.76, 1.76, 1.76]}, "by_charge": {"+3": {"is_settled": false, "nearest_atoms_Å": {"O": [2.33, 2.39, 2.6, 2.68, 2.79]}, "guest_off_its_site_Å": 0.6, "largest_move_of_a_host_atom_Å": 1.28, "the_cell's_moment_μB": 0, "highest_filled_orbital": {"eV": 0.31, "percent_on_the_guest": 6}, "lowest_empty_orbital": {"eV": 7.43, "percent_on_the_guest": 19}}, "+1": {"is_settled": false, "nearest_atoms_Å": {"O": [2.35, 2.35, 2.44, 2.48, 2.8, 2.89, 2.92]}, "guest_off_its_site_Å": 0.67, "largest_move_of_a_host_atom_Å": 1.83, "the_cell's_moment_μB": 0, "highest_filled_orbital": {"eV": 0.49, "percent_on_the_guest": 6}, "lowest_empty_orbital": {"eV": 8.45, "percent_on_the_guest": 2}}, "-1": {"is_settled": false, "nearest_atoms_Å": {"O": [2.3, 2.3, 2.3, 2.3]}, "guest_off_its_site_Å": 0.01, "largest_move_of_a_host_atom_Å": 0.59, "the_cell's_moment_μB": 0, "highest_filled_orbital": {"eV": 1.24, "percent_on_the_guest": 13}, "lowest_empty_orbital": {"eV": 8.54, "percent_on_the_guest": 2}}}}}, "structure": {"host": {"relaxed_in": "r²SCAN", "relaxed_by": "our DFT code", "cell": {"a": 12.01}, "sites": [["Y", "24c", 0.125, 0, 0.25], ["Al", "16a", 0, 0, 0], ["Al", "24d", 0.375, 0, 0.25], ["O", "96h", 0.0307, 0.0504, 0.649]], "starting_structure": "a measured one from the Crystallography Open Database"}, "defect_in_r²SCAN": {"supercell_vectors_Å": [[6.005, 6.005, -6.005], [6.005, 6.005, 6.005], [6.005, -6.005, -6.005]], "the_16_nearest_atoms_from_the_guest_by_charge_Å": {"+3, not settled": [["O", 1.41, 1.31, 1.31], ["O", -1.37, 1.84, -0.62], ["O", -1.56, -1.57, 1.32], ["O", 1.59, -0.67, -1.99], ["O", -0.91, -2.02, -1.7], ["O", 0.87, -1.15, 2.6], ["Al", -1.62, -2.69, -0.17], ["O", 0.3, -3.11, 0.39], ["Y", -3.12, 0.65, 0.0], ["Y", 3.12, 0.68, 0.06], ["O", 2.66, -1.77, 0.41], ["Al", 1.5, -2.45, 1.57], ["Al", -1.49, -0.91, -2.99], ["Al", 1.57, 0.6, 3.05], ["Y", 1.67, -2.82, -1.38], ["O", 0.89, 2.35, -2.53]], "+1, not settled": [["O", 1.69, 0.13, 1.6], ["O", 1.59, -1.36, -1.08], ["O", -1.14, -1.88, 1.03], ["O", -1.91, -0.5, -1.43], ["O", 1.06, 1.13, -2.31], ["O", -0.75, 1.97, 1.96], ["O", 0.46, 2.87, -0.09], ["Al", -1.37, 2.67, 0.31], ["Y", -2.95, -0.7, 0.54], ["Al", 1.72, 2.42, -1.26], ["Y", 3.25, -0.68, 0.27], ["Al", 1.79, -0.66, -2.8], ["O", 2.96, 1.81, -0.18], ["Y", -1.37, 0.9, -3.08], ["Y", 1.85, 2.39, 1.78], ["O", -1.78, 2.62, -1.51]], "0, not settled": [["O", -1.6, 1.38, -0.86], ["O", 1.64, -1.07, -1.18], ["O", 1.63, 0.52, 1.53], ["O", -1.41, -1.59, 0.96], ["O", 1.0, 1.46, -2.4], ["Y", -3.04, -0.27, 0.21], ["O", -0.85, 2.3, 1.86], ["Y", 3.19, -0.29, 0.19], ["Al", -1.53, 2.9, 0.19], ["O", 0.34, 3.29, -0.2], ["O", -0.82, -2.83, -1.56], ["Al", 1.69, -0.3, -2.87], ["Al", 1.59, 2.75, -1.34], ["O", -0.2, -0.63, -3.4], ["O", -2.66, -0.67, -2.25], ["O", 1.02, -2.0, 2.77]], "-1, not settled": [["O", -1.63, 1.38, -0.85], ["O", 1.62, -0.88, -1.38], ["O", 1.61, 0.84, 1.41], ["O", -1.6, -1.42, 0.87], ["Y", -3.11, -0.03, 0.01], ["Y", 3.12, -0.02, 0.02], ["O", 0.94, 1.68, -2.55], ["O", -0.93, 2.54, 1.71], ["O", -0.93, -2.58, -1.69], ["O", 0.94, -1.73, 2.58], ["Al", -1.62, 3.03, -0.04], ["Al", 1.61, -0.07, -3.03], ["Al", 1.61, 0.03, 3.06], ["Al", -1.6, -3.06, 0.07], ["O", 0.27, 3.52, -0.36], ["O", -0.27, -0.39, -3.53]]}}}, "notes": {"on all the methods": ["Charges from +3 to −1 were calculated, in a supercell of 80 atoms whose images lie 10.4 Å apart. There, at one mean-value k-point, away from Γ, VASP relaxed 101 defect structures with PBEsol, and then, with r²SCAN, the best at each charge that the defect held. A relaxation stops, often at its first step in the second functional, once it is predicted to gain under 4 meV more in the first or 8 meV in the second (16 after its first step), and that gain is counted. One that runs out of steps may have up to 50 meV left. The size correction (after Kumagai and Oba) uses a static permittivity of 11.2. Of the structures in PBEsol, 44 began from random distortions on the reported site, at charges of +3, +2, +1, 0 and −1. Where PBEsol left other forms near the best there, the lowest few were relaxed in r²SCAN too. Last, three in PBEsol began from the best structure of a nearby charge. That stage, with its finds carried to nearby charges, lowered the first supercell's own state by 0.72 eV at +3. Each of two sites of Al had its own search through the charges. The numbers here are for the site Al2, on which the defect costs least in r²SCAN, to within 0.05 eV, at a charge of 0.", "The levels on the other site are only for information, and are from r²SCAN's energies in the first supercell, counted from HSE06's valence-band top. On Al1 it costs 0.26 eV less in mid-gap, and has (+3/0) unsettled at 0.37 eV; (0/−1) at 1.96 eV. So a lower state on another site may have been missed.", "This Ba has no valence electron left to give once the defect's charge is −1, so at +1 and +3 the further holes are on the host's atoms.", "Only the nearest neighbours are listed, so longer bonds may be left out.", "An element's sites are numbered in the order in which the structure lists them.", "Every value leaves out spin–orbit coupling, which in r²SCAN hardly changes the host's gap.", "The host was relaxed with its symmetry kept. On a coarser k-mesh that both codes took, VASP's gap with the supercell's PAW files differs from our DFT code's in HSE06 by +0.012 eV (+0.2%).", "DD-RSH-CAM's share of exact exchange comes from the electronic permittivity in r²SCAN, and wasn't made self-consistent. Fitted to the screening in the random-phase approximation on r²SCAN's bands, its inverse range is 1.45 Å⁻¹.", "The search can still miss a lower structure. In 91 settled defects of a random sample, twelve further random starting structures at each charge that they held lowered the least energy at some Fermi level by over 0.1 eV in 11, in r²SCAN's first supercell. The median of those falls was 0.4 eV (17% of the gap), and the largest 1.9 eV. Counting unstable charges too, 27 of 424 states fell by over 0.1 eV. This record's values include no such further random structures.", "To scale any error here, 0.1 eV is 1.6% of this crystal's gap in HSE06. The tests and other runs of ours that the methods' notes cite mostly used earlier builds of the programs."], "on r²SCAN": ["Aligned by the mean electrostatic potential, HSE06's valence-band top lies 0.83 eV below r²SCAN's, and its conduction-band bottom 0.31 eV above r²SCAN's, whose gap is 5.12 eV with the supercell's settings. Unless it is said below, a deep level stays put while those edges move, so its depth changes by that edge's shift.", "With r²SCAN, VASP also relaxed the states that are stable or nearly so in a larger supercell, of 160 atoms whose images lie 12.0 Å apart, and corrected them likewise. That changed their energies by +0.18 eV at +3, +0.10 eV at +1, −0.17 eV at 0, −0.15 eV at 0 with the hole trapped, −0.15 eV at 0 with the hole trapped in another way and −0.35 eV at −1. The results include those changes, while the structures are the first cell's. Any other charge takes the change of the nearest one that was repeated without a trapped carrier. Counting from the valence-band top, the first cell alone gave (+3/+1) unsettled at 0.37 eV; (+1/0) unsettled at 2.00 eV; (0/−1) at 2.39 eV. A still larger cell might move (0/−1) and the formation energy by up to as much again, either way.", "The level (+2/+1) isn't settled: at a charge of +2, its electron might trap itself in so polar a crystal, and no distortion that would trap it was calculated. Whatever that state's energy, the charges +3 and +1 cross 0.32 eV above the valence-band top and 5.93 eV below the conduction-band bottom. The charge of +1 may not be stable at all, since the state at a charge of +2 may lie lower. The level (+1/0) isn't settled, since if the localised hole comes out too deep, it comes out too near the valence band. The crossing (+1/−1) doesn't depend on that, and lies 1.97 eV above the valence-band top. At the level (0/−1) the hole is localised on a pair of O that were 2.40 Å apart. Its energy is taken from the orbital that it empties, in the distorted cell with that orbital filled, since r²SCAN would spread it out, and moves with the valence-band top from r²SCAN to HSE06.", "At a charge of −1, it has 4 O at 2.30 Å, where Al had 4 O at 1.77 Å. At a charge of +1, it has 5 O at 2.33 to 2.79 Å, where Al had 4 O at 1.77 Å, and lies 0.7 Å off the site, and one O atom has moved 1.8 Å off its site, and two O have formed a bond of 1.47 Å. At a charge of +3, it has 5 O at 2.33 to 2.79 Å, where Al had 4 O at 1.77 Å, and lies 0.6 Å off the site, and 2 O atoms have moved 1.1 to 1.2 Å away from the defect's site, and two O have formed a bond of 1.51 Å. At a charge of 0 the defect has the localised hole. It is shared by two O, which close from 2.40 to 2.12 Å and hold 45% and 31% of its orbital.", "At a charge of 0 the defect can capture an electron from the conduction-band bottom, which frees 4.06 eV. The atoms then move, by 4.4 amu^½ Å in mass-weighted distance, and give 1.48 eV to phonons, so the emission peaks at 2.58 eV. That relaxation includes its change of +0.05 eV from the first supercell to the larger one in r²SCAN, since that cell changed the two charges' energies unequally. Of the first supercell's 1.43 eV, 0.40 eV is the correction for the cell's size, mostly for the ions' polarisation beyond it. The motion and its forces are only those within the cell. By the forces that set off that motion, the phonons' mean energy is 68 meV, and so the Huang–Rhys factor is 22. That makes the band 0.75 eV wide at half its height in the cold, and 0.80 eV at 300 K. The two states' parabolas cross 1.1 eV up, which is the classical barrier to capture without light. Any error in HSE06's gap passes into these energies. Stiff modes rule the phonons' mean energy, so the Huang–Rhys factor is a lower bound. The electron is taken from its band's edge, though by this method it first traps itself in this crystal, by perhaps 0.25 eV, which would lower the zero-phonon line by as much. In our tests of an earlier version of this method in GaN, emission peaks were 0.15 to 0.9 eV too low, or 4 to 26% of its gap.", "These further numbers aren't settled. A state at a charge of +2 isn't counted, since this method can't put a further, loosely held hole on the same footing as the trapped first one. If it is counted, then by r²SCAN's own states, at +3, +2, +1, 0 and −1, without the trapped one, (+3/+2) lies 0.29 eV above the valence-band top, and (+2/+1) lies 0.36 eV above the valence-band top.", "There is only a bound on the energy at a charge of +2, so the levels on either side aren't settled. By this method a hole also traps itself in the perfect crystal, by 0.66 eV, so no more than the rest of its depth binds it to the defect.", "These numbers aren't settled, and are only for information. The charges that came out stable are +3, +1, 0 and −1. With the Fermi level at the valence-band top, the formation energy came out at 9.37 eV or less at a charge of +2. A bound isn't a run's energy, but that of the next charge with a weakly bound carrier added. Counted from the valence-band top, the runs put the level (+3/+1) at 0.33 eV and the level (+1/0) at 1.75 eV.", "O₂ is taken as no richer than at 1000 K and 1 bar, and all else is at 0 K.", "The supercell's shape and volume were held, and the strain around this Ba reaches its images, so the formation energies may be too high or too low.", "The size correction reaches 1.9 eV in the first supercell, so the energy at a charge of +3 is less sure. The charge 0 is stable by only 0.22 eV, which is within this method's error, so it may not be stable at all. HSE06 often makes so wide a gap too narrow, by a few tenths of an eV or, in the widest, by over 2 eV, so levels may lie further from one edge or both than is given, and one just inside the true gap may be missed. The edges' error also passes into the formation energies of charged states, and of those with a shallow or localised carrier.", "At a charge of +3, some of the holes are in a bond between the host's own O atoms. In r²SCAN the lowest such bond that we found in the perfect crystal, calculated likewise, has its own level (+2/0) 0.23 eV above the valence-band top. The perfect crystal wasn't tried with several such bonds, which may attract each other, so a level at which a second one forms may still be the host's.", "The chemical potentials rest on energies at 0 K in r²SCAN, by our DFT code, of the elements, the host and any competing phases, each relaxed within its symmetry and searched for lower magnetic states in small cells. Those phases were picked from lists of known and predicted crystals by earlier calculations and learned potentials' estimates, so one may have been missed. Unmeasured cells that seem to be only the host with a little of the guest weren't counted.", "Between the charges +3 and +1 this Ba's Bader charge changes by only 0.05 e, so the carriers that make that difference probably lie mostly on the host's atoms.", "Between the charges +1 and −1 this Ba's Bader charge changes by only 0.04 e, so the carriers that make that difference probably lie mostly on the host's atoms."], "on HSE06": ["Our DFT code then relaxed the perfect cell and six of the defect's structures in HSE06, on the same lattice. The perfect cell's atoms moved by up to 0.01 Å, which gained 0.02 eV, and the defect's structures were given the same moves beforehand. The valence-band top and the gap of 6.28 eV are HSE06's by our DFT code for the crystal's own cell, whose atoms were relaxed likewise, but on a k-mesh and with its symmetry kept. That widened the gap by 0.03 eV.", "At a charge of +3, some of the holes are in a bond between the host's own O atoms. In HSE06 the lowest such bond that we found in the perfect crystal, calculated likewise, has its own level (+2/0) 0.34 eV above the valence-band top. The defect's state in HSE06 lies only 0.07 eV lower than it would with such holes in such bonds far away, so they are taken as the host's, and that method counts no charge from +3 up. Whether a charge more positive than +1 is stable isn't known.", "At each structure's end our DFT code searched for a lower electronic state, with the net spin free. The atoms were held in that search, so it can miss a state that is lower only once they have moved. For the states that count it found none more than 0.03 eV lower.", "With r²SCAN, VASP also relaxed the states that are stable or nearly so in a larger supercell, of 160 atoms whose images lie 12.0 Å apart, and corrected them likewise. That changed their energies by +0.18 eV at +3, +0.10 eV at +1, −0.15 eV at 0 and −0.35 eV at −1. HSE06 wasn't run in that cell, and its energies at those charges are given the same changes. A still larger cell might move a level by up to as much again, either way. Any other charge takes the change of the nearest one that was repeated without a trapped carrier. Where its own hole is spread and not trapped, that state takes the change of the one without it.", "As the Fermi level rises through the gap, the defect's charge seems to go from +3 to +1, then −1. (+3/+1) isn't settled: at a charge of +2, its electron might trap itself in so polar a crystal, and no distortion that would trap it was calculated. Whatever that state's energy, the charges +3 and +1 cross 0.38 eV above the valence-band top and 5.91 eV below the conduction-band bottom. The charge of +1 may not be stable at all, since the state at a charge of +2 may lie lower. (+1/−1) lies 2.01 eV above the valence-band top and 4.28 eV below the conduction-band bottom. It takes more than one electron at once (negative U), and there the charge 0 lies 0.34 eV higher.", "Counting from the valence-band top, the study from r²SCAN's energies, in HSE06's gap of 6.25 eV on r²SCAN's structure, has (+3/+1) unsettled at 0.32 eV; (+1/0) unsettled at 1.75 eV; (0/−1) at 2.20 eV. That study's energy at a charge of 0 isn't plain r²SCAN's, whose self-interaction tends to spread a carrier. The trapped hole's energy is taken from its orbital, as calculated in the same structure without that carrier.", "At a charge of −1, it has 4 O at 2.29 Å, where Al had 4 O at 1.77 Å. At a charge of +3, it has 5 O at 2.34 to 2.78 Å, where Al had 4 O at 1.77 Å, and lies 0.6 Å off the site, and 2 O atoms have moved 1.2 to 1.3 Å away from the defect's site, and two O have formed a bond of 1.46 Å.", "The defect's own relaxation in HSE06 gained 0.07 eV at +3, 0.04 eV at +1, 0.01 eV at 0 and 0.01 eV at −1. With self-interaction taken out, the study in r²SCAN traps a hole 2.20 eV from the valence-band top, at a charge of 0. Methods can differ by half an eV or more on such a carrier, even on one structure.", "The following capture's numbers are only for information, and aren't settled, since one of its two states isn't counted as stable. At a charge of 0 the defect can capture an electron from the conduction-band bottom, which frees 4.61 eV. The atoms then move, by 4.7 amu^½ Å in mass-weighted distance, and give 1.63 eV to phonons, so the emission peaks at 2.98 eV. That relaxation includes its change of +0.05 eV from the first supercell to the larger one in r²SCAN, since that cell changed the two charges' energies unequally. Of the first supercell's 1.58 eV, 0.38 eV is the correction for the cell's size, mostly for the ions' polarisation beyond it. The motion and its forces are only those within the cell. By the forces that set off that motion, the phonons' mean energy is 69 meV, and so the Huang–Rhys factor is 23. That makes the band 0.79 eV wide at half its height in the cold, and 0.85 eV at 300 K. The two states' parabolas cross 1.4 eV up, which is the classical barrier to capture without light. Any error in HSE06's gap passes into these energies. This capture is at the level (0/−1), 1.67 eV above the valence-band top and 4.61 eV below the conduction-band bottom. That isn't among the levels above, since the state at a charge of 0 misses being stable by 0.34 eV where it comes nearest. In that state, with one unpaired electron and 80% of the atoms' spin on two O, it has 4 O at 2.26 to 2.33 Å, where Al had 4 O at 1.77 Å, and lies 0.3 Å off the site, and one O atom has moved 0.8 Å away from the defect's site.", "These further numbers aren't settled. A state at a charge of +2 isn't counted, since a carrier is held only weakly or loosely, and a distortion that wasn't calculated might trap it. If it is counted, then by HSE06's own states, at +3, +2, +1, 0 and −1, the metastable (+3/+2) lies 0.63 eV above the valence-band top, and the uncounted state at a charge of +2 misses being stable by 0.25 eV.", "HSE06 often makes so wide a gap too narrow, by a few tenths of an eV or, in the widest, by over 2 eV, so levels may lie further from one edge or both than is given, and one just inside the true gap may be missed."], "on DD-RSH-CAM": ["Our DFT code then relaxed the perfect cell and six of the defect's structures in DD-RSH-CAM, on the same lattice. The perfect cell's atoms moved by up to 0.02 Å, which gained 0.08 eV, and the defect's structures were given the same moves beforehand. The valence-band top and the gap of 8.08 eV are DD-RSH-CAM's by our DFT code for the crystal's own cell, whose atoms were relaxed likewise, but on a k-mesh and with its symmetry kept. That widened the gap by 0.01 eV. DD-RSH-CAM's share of exact exchange falls from 100% at short range to 29% at long range, which is the inverse of the crystal's electronic permittivity, and is half way between at 0.3 Å.", "At a charge of +3, some of the holes are in a bond between the host's own O atoms. In DD-RSH-CAM the lowest such bond that we found in the perfect crystal, calculated likewise, has its own level (+2/0) 1.56 eV above the valence-band top. The defect's state in DD-RSH-CAM lies about as low as it would with such holes in such bonds far away, so they are taken as the host's, and that method counts no charge from +3 up. Whether a charge more positive than +1 is stable isn't known.", "At each structure's end our DFT code searched for a lower electronic state, with the net spin free. The atoms were held in that search, so it can miss a state that is lower only once they have moved. For the states that count it found none more than 0.03 eV lower.", "With r²SCAN, VASP also relaxed the states that are stable or nearly so in a larger supercell, of 160 atoms whose images lie 12.0 Å apart, and corrected them likewise. That changed their energies by +0.18 eV at +3, +0.10 eV at +1, −0.15 eV at 0 and −0.35 eV at −1. DD-RSH-CAM wasn't run in that cell, and its energies at those charges are given the same changes. A still larger cell might move a level by up to as much again, either way. Any other charge takes the change of the nearest one that was repeated without a trapped carrier. Where its own hole is spread and not trapped, that state takes the change of the one without it.", "As the Fermi level rises through the gap, the defect's charge seems to go from +3 to +1, then −1. (+3/+1) isn't settled, and came out 1.58 eV above the valence-band top and 6.50 eV below the conduction-band bottom. It takes more than one electron at once (negative U), and there the charge +2 lies 0.14 eV higher. (+1/−1) lies 3.20 eV above the valence-band top and 4.88 eV below the conduction-band bottom. It takes more than one electron at once (negative U), and there the charge 0 lies 0.36 eV higher.", "Counting from the valence-band top, the study from r²SCAN's energies, in HSE06's gap of 6.3 eV, has (+3/+1) unsettled at 0.32 eV; (+1/0) unsettled at 1.75 eV; (0/−1) at 2.20 eV. That puts (0/−1) 4.06 eV below HSE06's conduction-band bottom. That study's energy at a charge of 0 isn't plain r²SCAN's, whose self-interaction tends to spread a carrier. The trapped hole's energy is taken from its orbital, as calculated in the same structure without that carrier.", "At a charge of −1, it has 4 O at 2.30 Å, where Al had 4 O at 1.76 Å. At a charge of +1, it has 5 O at 2.35 to 2.80 Å, where Al had 4 O at 1.76 Å, and lies 0.7 Å off the site, and one O atom has moved 1.8 Å off its site, and two O have formed a bond of 1.40 Å. At a charge of +3, it has 5 O at 2.33 to 2.79 Å, where Al had 4 O at 1.76 Å, and lies 0.6 Å off the site, and 2 O atoms have moved 1.2 to 1.3 Å away from the defect's site, and two O have formed a bond of 1.45 Å.", "The defect's own relaxation in DD-RSH-CAM gained 0.18 eV at +3, 0.49 eV at +2, 0.16 eV at +1, 0.06 eV at 0 and 0.02 eV at −1. With self-interaction taken out, the study in r²SCAN traps a hole 2.20 eV from the valence-band top, at a charge of 0. Methods can differ by half an eV or more on such a carrier, even on one structure.", "The following capture's numbers are only for information, and aren't settled, since one of its two states isn't counted as stable. At a charge of 0 the defect can capture an electron from the conduction-band bottom, which frees 5.24 eV. The atoms then move, by 4.6 amu^½ Å in mass-weighted distance, and give 1.83 eV to phonons, so the emission peaks at 3.41 eV. That relaxation includes its change of +0.05 eV from the first supercell to the larger one in r²SCAN, since that cell changed the two charges' energies unequally. Of the first supercell's 1.78 eV, 0.37 eV is the correction for the cell's size, mostly for the ions' polarisation beyond it. The motion and its forces are only those within the cell. By the forces that set off that motion, the phonons' mean energy is 73 meV, and so the Huang–Rhys factor is 25. That makes the band 0.86 eV wide at half its height in the cold, and 0.92 eV at 300 K. The two states' parabolas cross 1.6 eV up, which is the classical barrier to capture without light. Any error in DD-RSH-CAM's gap passes into these energies. This capture is at the level (0/−1), 2.84 eV above the valence-band top and 5.24 eV below the conduction-band bottom. That isn't among the levels above, since the state at a charge of 0 misses being stable by 0.36 eV where it comes nearest.", "In our tests on oxides of Zn, Cd or main-group metals, DD-RSH-CAM's gap was usually wider than the measured one, in nine of them by 0.7 eV on average. So this gap may be too wide, and levels may lie nearer one edge or both than is given."]}, "run_times": ["HSE06 single point, with a search for lower states, in our DFT code, 2 runs (80 atoms): 150 to 205 s each on 8 vCPUs (AMD EPYC).", "HSE06 relaxation, with a search for lower states, in our DFT code, 7 runs (80 atoms): 130 to 3,624 s each on 8 vCPUs (AMD EPYC, Intel Xeon).", "HSE06 band edges of the host in our DFT code (80 atoms): 66 s on 16 vCPUs (AMD EPYC).", "HSE06 relaxation of the host's own cell in our DFT code (80 atoms): 94 s on 8 vCPUs (AMD EPYC).", "HSE06 band edges of the host in our DFT code (80 atoms): 434 s on 8 vCPUs (Intel Xeon).", "DD-RSH-CAM single point, with a search for lower states, in our DFT code, 2 runs (80 atoms): 325 to 443 s each on 8 vCPUs (AMD EPYC, Intel Xeon).", "DD-RSH-CAM relaxation, with a search for lower states, in our DFT code, 7 runs (80 atoms): 237 to 5,360 s each on 8 vCPUs (AMD EPYC, Intel Xeon).", "DD-RSH-CAM band edges of the host in our DFT code (80 atoms): 80 s on 16 vCPUs (AMD EPYC).", "DD-RSH-CAM relaxation of the host's own cell in our DFT code (80 atoms): 570 s on 8 vCPUs (Intel Xeon).", "DD-RSH-CAM band edges of the host in our DFT code (80 atoms): 540 s on 8 vCPUs (Intel Xeon).", "HSE06 single point of a reference in our DFT code, 2 runs (1 atoms): 11 to 19 s each on 8 vCPUs (AMD EPYC).", "r²SCAN single point, with a search for lower states, in our DFT code, 5 runs (80 atoms): 51 to 118 s each on 8 vCPUs (Intel Xeon).", "r²SCAN single point of a reference in our DFT code, 2 runs (1 atoms): 2 to 3 s each on 8 vCPUs (AMD EPYC)."]}